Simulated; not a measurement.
{"material": "amorphous HfAl₂O₅", "defect": "interstitial Ca", "method": "These results are calculated by density functional theory, in the hybrid HSE06 unless a key names another functional. The film is modelled by 6 periodic cells, with no surface, which were chosen from 8 for a low energy and a wide gap. First the learned potential PET-MAD-S 1.6 quenched them from the melt at about 70 K/ps, with springs to keep hot anions from pairing. r²SCAN then aged each by keeping whichever of over 100 local disturbances lowered it, and r²SCAN+rVV10 relaxed it to zero stress. Plain r²SCAN then relaxed its atoms once more. Each site is a random hollow of a cell. The film only relaxes about the defect, and isn't melted or annealed with it, so an impurity that was there during growth may be bonded otherwise. The search can move the defect by a bond or more, and to another place at each charge. Our plane-wave PAW DFT code relaxed each charge at fixed volume and spin, first in r²SCAN (500 eV) from distorted starts and from the neighbouring charges' structures, and then in HSE06 (450 eV) from the best of those, at the k-point (¼, ¼, ¼), with Γ too for the band edges. Spin–orbit coupling and zero-point motion are left out. Charged cells have Kumagai and Oba's correction, and vertical levels that of Gake et al., both in our own code, with the film's dielectric constants from perturbation theory in r²SCAN, at Γ in one to three of its cells.", "known_error": "In our tests, mostly on vacancies, H and main-group guests in oxides and nitrides, a site's thermodynamic level in HSE06 moved by 0.05 eV in VASP at the same structures (root mean square), by 0.2 in a cell four times as large, and by 0.2 with 60% more starts, which moved a mean of six sites by 0.1. Most hardly moved, and a few by 1 eV or more. Those starts moved HSE06's vertical levels by 0.4 eV, and formation energies in both HSE06 and r²SCAN by 0.2, apart from two sites in Si₃N₄. Where we compared them, HSE06's gaps of such cells lay from about 1.5 eV under measured ones (SiO₂ and AlN) to about 1 over (Nb₂O₅), so whether a level near an edge is in a real film's gap isn't settled.", "check_against_measurements": "In HSE06, eleven vertical levels in amorphous oxides were 0.9 eV from measured absorption, photoemission and detrapping energies (root mean square), which misses our bar of 0.6, though an absorption also has the attraction that these leave out. The error in a change was 1.2 eV, against 2.1 for predicting none. HSE06's thermodynamic levels in two silicate glasses failed against redox potentials in melts: under 80% of pairs were in order, and changes were worse than predicting none. A melt compensates each charge and these cells don't, and the errors follow the defect's charge, by about 1 eV for each unit.", "definitions": "A level is the Fermi level at which two relaxed charges are equal in energy, whatever barrier lies between them. A vertical level keeps the atoms of its first charge, and has no attraction between electron and hole. Each method's edges are its own highest filled and lowest empty levels of the same cell with nothing added. They can be tail states, and they and the film's own traps can lie on the miscoordinated atoms that a fast quench leaves. U is the level at which a charge gains an electron less that at which it loses one. It is given only at sites where every carrier is on or beside the defect, and the spin on the Ca changes in both steps with no bond between anions made or broken, so its mean needn't be the difference of the mean levels. A carrier counts as spread if under about half of it lies in a sphere of 15 atoms' volume. So small a cell can't hold a shallow, hydrogen-like state. A state with no unpaired electron is spin-restricted. Each method has its own state of each charge, which is the lowest that it found, except that one with a spread carrier has to be 0.7 eV lower to count, and one with a carrier trapped elsewhere 0.5 eV. Charges that weren't tried can be lower, as the film itself can trap further carriers. A bond is any contact within 0.45 Å of the covalent radii's sum that no third atom bridges at over 80°. Formation energies have the Fermi level at the method's own valence edge, and exchange atoms with fcc Ca. They leave out what the glass itself gained, where undoing the defect shows a gain. If the Ca held all the change, its formal valence would be the charge. An atom's spin or share is that in its Voronoi cell.", "charges_tried": ["+2", "+1", "0"], "site": "6 of 6", "place_angstrom": [10.51, 7.49, 0.15], "the_host_cells_atoms_by_number_of_bonds_in_r2scan": {"Al": {"4": 12, "5": 16}, "Hf": {"5": 1, "6": 6, "7": 6, "8": 1}, "O": {"2": 1, "3": 59, "4": 10}}, "structure_before_relaxing_made_from_the_r2scan_host": {"lattice_angstrom": [[10.791, 0.1, -0.042], [0.098, 10.955, 0.252], [-0.041, 0.252, 10.757]], "positions_angstrom": {"Al1": [6.26, 1.24, 0.0], "Al2": [2.2, 8.17, 2.0], "Al3": [8.25, 2.68, 8.55], "Al4": [1.73, 4.39, 8.65], "Al5": [5.03, 7.85, 1.93], "Al6": [6.22, 3.87, 6.17], "Al7": [8.32, 8.06, 10.44], "Al8": [5.21, 2.36, 2.54], "Al9": [2.79, 6.66, 9.93], "Al10": [5.79, 10.55, 2.61], "Al11": [7.37, 8.32, 4.0], "Al12": [9.44, 3.88, 0.47], "Al13": [7.8, 1.38, 5.52], "Al14": [8.97, 5.98, 2.09], "Al15": [10.79, 7.15, 8.44], "Al16": [3.87, 10.4, 11.01], "Al17": [1.21, 5.73, 1.28], "Al18": [8.58, 11.52, 2.58], "Al19": [5.78, 8.23, 9.68], "Al20": [8.44, 5.61, 4.8], "Al21": [10.71, 4.69, 6.47], "Al22": [3.26, 4.06, 3.18], "Al23": [4.01, 8.1, 4.74], "Al24": [6.09, 8.08, 6.47], "Al25": [4.8, 5.66, 8.22], "Al26": [1.66, 9.48, 9.8], "Al27": [0.92, 7.46, 5.62], "Al28": [5.47, 5.59, 3.84], "Hf29": [10.23, 8.89, 2.64], "Hf30": [9.37, 9.44, 5.95], "Hf31": [7.17, 10.64, 8.34], "Hf32": [10.33, 0.57, 7.71], "Hf33": [10.05, 2.88, 3.55], "Hf34": [2.32, 0.38, 2.7], "Hf35": [3.43, 1.25, 8.37], "Hf36": [2.83, 5.14, 5.9], "Hf37": [5.97, 4.76, 0.58], "Hf38": [10.67, 1.09, 0.13], "Hf39": [4.91, 0.54, 5.57], "Hf40": [1.71, 1.91, 5.59], "Hf41": [2.41, 3.09, 0.57], "Hf42": [7.77, 5.65, 8.47], "O43": [0.86, 5.72, 5.5], "O44": [2.72, 6.77, 0.94], "O45": [7.21, 1.45, 9.35], "O46": [5.57, 7.2, 4.8], "O47": [9.09, 5.53, 6.43], "O48": [10.81, 8.14, 6.98], "O49": [5.6, 0.9, 3.52], "O50": [2.68, 7.49, 5.71], "O51": [5.9, 4.79, 9.34], "O52": [7.29, 10.73, 6.12], "O53": [8.58, 4.13, 9.64], "O54": [1.34, 9.62, 2.91], "O55": [8.56, 1.6, 7.09], "O56": [5.67, 6.25, 2.12], "O57": [6.11, 2.66, 1.03], "O58": [10.48, 11.08, 5.95], "O59": [9.45, 4.78, 3.56], "O60": [13.15, 9.38, 0.61], "O61": [-0.23, 8.3, 4.61], "O62": [5.24, 0.49, 7.6], "O63": [3.12, 10.33, 9.27], "O64": [6.23, 6.52, 7.42], "O65": [3.43, 2.3, 2.33], "O66": [1.74, 5.21, 10.32], "O67": [4.63, 0.95, 10.21], "O68": [6.18, 8.89, 2.85], "O69": [10.48, 3.11, 5.49], "O70": [4.88, 9.38, 5.66], "O71": [2.99, 0.43, 4.6], "O72": [7.94, 4.74, 1.31], "O73": [0.72, 7.22, 2.28], "O74": [6.04, 8.93, 8.05], "O75": [3.65, 8.19, 3.02], "O76": [0.9, 1.64, 3.52], "O77": [6.84, 4.92, 4.86], "O78": [8.54, 1.55, 3.9], "O79": [2.66, 2.94, 9.29], "O80": [6.27, 2.23, 5.59], "O81": [9.27, 2.2, 1.54], "O82": [0.21, 5.32, 8.19], "O83": [8.55, 9.76, 3.69], "O84": [9.18, 7.19, 9.13], "O85": [7.08, 11.22, 1.61], "O86": [5.12, 3.91, 3.25], "O87": [10.29, 5.37, 1.04], "O88": [3.62, 1.88, 6.47], "O89": [7.38, 3.86, 7.48], "O90": [9.89, 10.69, 1.68], "O91": [5.02, 8.71, 0.38], "O92": [1.57, 3.71, 6.96], "O93": [3.66, 5.63, 4.08], "O94": [1.4, 7.78, 9.37], "O95": [8.26, 6.88, 3.54], "O96": [2.59, 3.49, 4.71], "O97": [9.1, 9.95, 7.92], "O98": [0.3, 10.55, 9.79], "O99": [7.71, 8.2, 5.74], "O100": [4.42, 7.06, 9.39], "O101": [9.05, 7.74, 1.29], "O102": [0.27, 3.23, 10.95], "O103": [1.8, 1.01, 0.75], "O104": [1.81, 4.34, 2.19], "O105": [6.94, 6.92, 10.24], "O106": [2.96, 5.63, 8.12], "O107": [7.37, 9.47, 10.03], "O108": [9.83, 1.94, 9.12], "O109": [1.49, 0.99, 7.46], "O110": [4.17, 10.64, 2.01], "O111": [4.07, 4.28, 0.65], "O112": [4.7, 4.6, 6.67], "Ca113": [10.51, 7.49, 0.15]}}, "gap_in_hse06_ev": 5.51, "gap_in_r2scan_ev": 4.44, "levels": [{"charges": "+2/+1", "above_valence_edge_in_hse06_ev": 4.75, "below_conduction_edge_in_hse06_ev": 0.76, "above_valence_edge_in_r2scan_ev": 3.9}, {"charges": "+1/0", "above_valence_edge_in_hse06_ev": 4.61, "below_conduction_edge_in_hse06_ev": 0.9, "above_valence_edge_in_r2scan_ev": 3.88}, {"charges": "+2/0", "above_valence_edge_in_hse06_ev": 4.68, "below_conduction_edge_in_hse06_ev": 0.83, "above_valence_edge_in_r2scan_ev": 3.89}], "u_by_charge_in_hse06_ev": {"+1": -0.14}, "states_in_hse06": [{"charge": "+2", "unpaired_electrons": 0, "lowest_of_the_charges_tried_at_fermi_levels": "below 4.68 eV", "formation_energy_in_r2scan_ev": -5.43, "correction_included_in_hse06_ev": 1.08, "bonds_of_the_added_Ca": "O at 2.12, O at 2.26, O at 2.36, O at 2.48, O at 2.53, O at 2.53, O at 2.58, O at 2.75 Å", "unpaired_electrons_tried_in_either_method": [0], "starts": {"HSE06": 1, "r²SCAN": 11}, "largest_force_ev_per_angstrom": 0.043, "relaxed_positions_of_atoms_that_moved_over_0.15_angstrom": {"Al7": [8.26, 7.75, 10.47], "Al12": [9.53, 3.99, 0.38], "Al18": [8.46, 11.3, 2.85], "Hf30": [9.34, 9.37, 6.11], "Hf31": [6.97, 10.5, 8.22], "Hf38": [10.77, 1.32, 0.27], "Hf42": [7.73, 5.53, 8.37], "O45": [7.14, 1.24, 9.32], "O51": [5.81, 4.67, 9.35], "O55": [8.73, 1.77, 7.09], "O58": [10.36, 11.04, 6.04], "O74": [5.88, 8.83, 8.04], "O79": [2.8, 3.0, 9.28], "O81": [9.55, 2.5, 1.52], "O84": [9.14, 7.05, 9.13], "O86": [5.17, 3.83, 3.39], "O89": [7.27, 3.76, 7.49], "O90": [9.85, 10.82, 1.84], "O97": [9.04, 10.01, 8.12], "O101": [9.08, 7.89, 1.22], "O102": [0.37, 3.33, 10.63], "O105": [6.84, 6.75, 10.24], "O107": [7.3, 9.2, 9.98], "O108": [9.56, 1.68, 9.38], "O111": [4.13, 4.3, 0.93], "Ca113": [8.85, 10.28, -0.11]}}, {"charge": "+1", "unpaired_electrons": 1, "carriers": "on or beside the defect", "formation_energy_in_r2scan_ev": -1.53, "correction_included_in_hse06_ev": 0.43, "bonds_of_the_added_Ca": "O at 2.13, O at 2.26, O at 2.38, O at 2.44, O at 2.51, O at 2.52, O at 2.63 Å", "atoms_with_most_spin": [{"atom": "Ca113", "spin": 0.17}, {"atom": "Al7", "spin": 0.17, "from_the_added_atom_angstrom": 2.8, "bonds": "O at 1.77, O at 1.78, O at 1.81, O at 1.85 Å"}, {"atom": "Hf29", "spin": 0.12, "from_the_added_atom_angstrom": 3.5, "bonds": "O at 2.03, O at 2.04, O at 2.09, O at 2.17, O at 2.19, O at 2.23 Å"}, {"atom": "O101", "spin": 0.11, "from_the_added_atom_angstrom": 3.1, "bonds": "Al at 1.77, Al at 1.88, Hf at 2.17 Å"}], "unpaired_electrons_tried_in_either_method": [1], "starts": {"HSE06": 1, "r²SCAN": 20}, "largest_force_ev_per_angstrom": 0.034, "relaxed_positions_of_atoms_that_moved_over_0.15_angstrom": {"Al7": [8.4, 7.81, 10.49], "Al18": [8.47, 11.3, 2.82], "Hf31": [6.97, 10.5, 8.22], "Hf38": [10.78, 1.33, 0.23], "O45": [7.13, 1.26, 9.29], "O51": [5.79, 4.7, 9.39], "O55": [8.73, 1.85, 7.05], "O74": [5.88, 8.84, 8.06], "O79": [2.8, 3.01, 9.28], "O81": [9.55, 2.48, 1.52], "O84": [9.15, 7.02, 9.09], "O89": [7.22, 3.78, 7.54], "O90": [9.83, 10.83, 1.79], "O97": [9.06, 10.09, 8.08], "O98": [0.33, 10.72, 9.84], "O101": [8.89, 7.67, 1.44], "O102": [0.36, 3.35, 10.64], "O103": [1.88, 1.14, 0.78], "O107": [7.33, 9.23, 9.98], "O108": [9.56, 1.74, 9.34], "O111": [4.1, 4.35, 0.99], "Ca113": [8.91, 10.33, -0.22]}}, {"charge": "0", "unpaired_electrons": 0, "carriers": "on or beside the defect", "lowest_of_the_charges_tried_at_fermi_levels": "above 4.68 eV", "formation_energy_in_r2scan_ev": 2.35, "bonds_of_the_added_Ca": "O at 2.13, O at 2.28, O at 2.30, O at 2.37, O at 2.47, O at 2.54 Å", "other_minima": [{"uncorrected_energy_over_this_in_hse06_ev": 0.19, "unpaired_electrons": 0}], "unpaired_electrons_tried_in_either_method": [0, 2], "starts": {"HSE06": 2, "r²SCAN": 33}, "largest_force_ev_per_angstrom": 0.029, "relaxed_positions_of_atoms_that_moved_over_0.15_angstrom": {"Al7": [8.31, 7.87, 10.45], "Al11": [7.29, 8.16, 3.98], "Al12": [9.53, 3.99, 0.4], "Al13": [7.89, 1.14, 5.35], "Al14": [9.03, 5.63, 2.36], "Al18": [8.66, 12.25, 2.03], "Al20": [8.41, 5.63, 4.95], "Al26": [1.55, 9.6, 9.83], "Hf29": [10.22, 9.07, 2.7], "Hf30": [9.29, 9.27, 5.89], "Hf31": [7.08, 10.62, 8.14], "Hf32": [10.22, 0.65, 7.5], "Hf33": [10.06, 2.75, 3.79], "Hf38": [10.7, 1.4, -0.05], "Hf40": [1.85, 2.0, 5.62], "O44": [2.76, 6.92, 0.95], "O45": [7.17, 1.29, 9.31], "O52": [7.16, 10.57, 6.03], "O55": [8.29, 1.45, 7.1], "O58": [9.85, 11.21, 5.74], "O59": [9.48, 4.69, 3.82], "O60": [13.07, 9.53, 0.63], "O61": [-0.1, 8.35, 4.66], "O66": [1.81, 5.34, 10.36], "O69": [10.49, 3.02, 5.76], "O76": [0.95, 1.61, 3.75], "O78": [8.39, 1.64, 3.64], "O80": [6.32, 2.11, 5.51], "O81": [9.85, 2.73, 1.77], "O83": [8.55, 9.44, 3.86], "O87": [10.27, 5.51, 1.09], "O90": [9.98, 10.95, 1.88], "O98": [0.16, 10.68, 9.77], "O99": [7.73, 7.96, 5.78], "O101": [9.17, 8.3, 1.06], "O102": [0.32, 3.46, 10.55], "O103": [1.73, 1.24, 0.9], "O107": [7.31, 9.28, 9.89], "O108": [9.86, 2.06, 8.84], "O109": [1.43, 0.89, 7.31], "Ca113": [8.78, 10.33, 0.04]}}]}